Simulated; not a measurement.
{"material": "PdGe on 4H-SiC(000-1)", "family": "contacts to silicon carbide", "design": {"semiconductor": "4H-SiC", "face": "(000-1)", "contact": "PdGe"}, "name": "PdGe on 4H-SiC(000-1)", "semiconductor": "4H-SiC", "semiconductor_face": "(000-1)", "contact": "PdGe", "contact_structure": "MnP type", "contact_space_group": "Pnma", "spin": "none, so any magnetic order is left out", "terminating_element": null, "segregated_element": null, "method": "Periodic cells of alternating semiconductor and contact, each with two interfaces and its own orientation of the contact, which takes the strain. The learned potential PET-MAD chose each cell's endings and arrangement. Our DFT code then relaxed all but the semiconductor's middle in r²SCAN (PAW, 480 eV). A barrier joins r²SCAN's Fermi level to the bulk's HSE06 band edges through the electrostatic potential in that middle, with spin–orbit coupling in the valence edge. It is the named face's, and the interface energy is the mean of that face's and the opposite one's. The interface energy is against the bulk semiconductor and the strained contact, whose strain energy is the learned potential's, at the chemical potentials given, which are in the middle of any range that is left free, and against the pure element for any added atoms. That with no reservoir has each cell at the potentials that favour it least, of those that the two crystals allow. A relaxation has settled once its forces are under 0.12 eV/Å and the next step promises under 0.03 eV, or once they are under 0.35 eV/Å and two steps have gained under 0.03 eV.", "check_against_measurements": {"summary": "This method failed its comparison with measurements on such contacts. Against 8 published barriers of cleanly laid or reacted contacts on bare 6H-SiC, it was 0.39 eV off (root mean square), and 0.18 eV too high on average. Seven more, on oxygen-covered 3C-SiC, were 0.71 eV too low. Over all 15, the difference between two contacts was 0.51 eV off, which is worse than the 0.41 eV of predicting none, and had the right sign in only 12 of 23 pairs that differ by 0.2 eV or more. Most compounds, and interface energies, are unchecked. The calculated gaps are 0.11 to 0.14 eV under the measured ones in Hara's thesis (Kyoto University). So these values are this method's, and aren't known to be a real contact's.", "properties": {}}, "notes": ["on this polar face the barrier is rough, as the potential's slope in the semiconductor's middle is followed in a straight line to the face", "every interface is clean and at 0 K; the search lets the outer 3 to 4 Å of each crystal mix, which for a reactive metal can take up most or all of the contact, as that may be only 11 Å thick", "the search is short and can miss the lowest arrangement, and the barriers have no image lowering or band bending", "the k-mesh is shifted to leave out the zone's centre, so states at a band's very edge aren't sampled; a negative barrier means that the Fermi level lies in the band, and its size is rough", "VASP supplied the band edges' small steps from the k-mesh to the true extrema, and the spin–orbit shift", "the search could add or remove outer atoms, so the element that meets the contact needn't be the one that usually ends this face"], "electron_barrier_eV": 1.03, "hole_barrier_eV": 2.11, "hse06_band_gap_eV": 3.14, "interface_energy_J_per_m2": 1.52, "interface_energy_with_no_reservoir_J_per_m2": 2.31, "values_are": "means over the cells", "cells_without_a_result": 0, "barrier_standard_error_eV": 0.19, "barrier_standard_error_is": "from the 0.27 eV by which such a contact's cells usually scatter", "chemical_potentials_against_the_elements_eV": {"Si": -0.36, "C": -0.36, "Pd": -0.42, "Ge": -0.42}, "cells": [{"contact_face": "(100)", "contact_strains_percent": [-0.1, -2.1], "area_angstrom2": 65.5, "formula": "C64Ge24Pd32Si72", "electron_barrier_eV": 1.21, "hole_barrier_eV": 1.93, "interface_energy_J_per_m2": 1.58, "rough_electron_barrier_at_the_opposite_face_eV": 1.49, "k_mesh": [4, 4, 1], "largest_force_eV_per_angstrom": 0.053, "relaxation_settled": true, "thickest_mixed_layer_angstrom": 0.0, "contact_atoms": 56, "contact_atoms_over_3.6_angstrom_from_the_semiconductors": 36, "structure_from_the_learned_potential": {"lattice_angstrom": [[6.152, 0.0, 0.0], [0.0, 10.655, 0.0], [0.371, -1.045, 35.815]], "species": ["Pd", "Pd", "Pd", "Pd", "Pd", "Pd", "Ge", "Ge", "Ge", "Ge", "Ge", "Ge", "Pd", "Pd", "Pd", "Pd", "Pd", "Pd", "Pd", "Pd", "Si", "Si", "Si", "Si", "Si", "Si", "Si", "Si", "C", "C", "C", "C", "C", "C", "C", "C", "Si", "Si", "Si", "Si", "Si", "Si", "Si", "Si", "C", "C", "C", "C", "C", "C", "C", "C", "Si", "Si", "Si", "Si", "Si", "Si", "Si", "Si", "C", "C", "C", "C", "C", "C", "C", "C", "Si", "Si", "Si", "Si", "Si", "Si", "Si", "Si", "C", "C", "C", "C", "C", "C", "C", "C", "Si", "Si", "Si", "Si", "Si", "Si", "Si", "Si", "C", "C", "C", "C", "C", "C", "C", "C", "Si", "Si", "Si", "Si", "Si", "Si", "Si", "Si", "C", "C", "C", "C", "C", "C", "C", "C", "Si", "Si", "Si", "Si", "Si", "Si", "Si", "Si", "C", "C", "C", "C", "C", "C", "C", "C", "Si", "Si", "Si", "Si", "Si", "Si", "Si", "Si", "C", "C", "C", "C", "C", "C", "C", "C", "Si", "Si", "Si", "Si", "Si", "Si", "Si", "Si", "Pd", "Pd", "Pd", "Pd", "Pd", "Pd", "Ge", "Ge", "Ge", "Ge", "Ge", "Ge", "Pd", "Pd", "Pd", "Pd", "Pd", "Pd", "Ge", "Ge", "Ge", "Ge", "Ge", "Ge", "Pd", "Pd", "Pd", "Pd", "Pd", "Pd", "Ge", "Ge", "Ge", "Ge", "Ge", "Ge"], "cartesian_positions_angstrom": [[3.905, 5.549, -15.648], [3.96, 2.01, -15.65], [0.095, 3.758, -15.627], [0.156, 0.239, -15.459], [3.937, 9.081, -15.412], [0.142, 7.322, -15.424], [2.448, 3.735, -14.614], [2.612, 0.318, -14.395], [2.501, 7.234, -14.368], [5.465, 5.357, -13.704], [5.46, 2.169, -13.64], [0.068, 9.172, -13.515], [4.528, 7.672, -12.763], [3.217, 5.264, -12.773], [0.875, 3.764, -12.645], [4.468, 10.612, -12.552], [0.974, 0.782, -12.567], [3.317, 2.426, -12.542], [2.287, 9.048, -12.503], [0.886, 6.698, -12.465], [1.562, 2.657, -10.475], [3.09, 10.626, -10.428], [4.62, 7.969, -10.42], [0.065, 5.362, -10.444], [4.522, 2.658, -10.418], [6.116, 0.025, -10.415], [3.101, 5.327, -10.394], [1.534, 8.0, -10.388], [6.122, 3.543, -9.876], [1.547, 0.882, -9.792], [6.141, 8.897, -9.794], [4.653, 6.199, -9.778], [3.091, 8.863, -9.748], [4.598, 0.902, -9.737], [1.576, 6.222, -9.726], [3.043, 3.568, -9.723], [6.142, 3.553, -7.914], [1.541, 0.89, -7.883], [-0.001, 8.888, -7.885], [4.63, 6.212, -7.877], [3.083, 8.877, -7.856], [4.607, 0.894, -7.856], [3.063, 3.555, -7.852], [1.548, 6.219, -7.847], [0.002, 1.783, -7.27], [1.538, 9.769, -7.261], [4.614, 4.437, -7.262], [1.519, 4.439, -7.254], [0.006, 7.113, -7.254], [4.617, 9.771, -7.248], [3.091, 7.1, -7.246], [3.069, 1.778, -7.244], [3.082, 7.103, -5.349], [4.616, 9.769, -5.35], [3.073, 1.777, -5.35], [4.616, 4.439, -5.358], [0.002, 7.108, -5.354], [1.537, 9.77, -5.357], [0.001, 1.781, -5.361], [1.53, 4.439, -5.354], [4.618, 6.214, -4.722], [0.002, 8.881, -4.722], [4.615, 0.891, -4.725], [-0.003, 3.551, -4.721], [1.539, 6.216, -4.725], [3.076, 8.881, -4.723], [1.535, 0.889, -4.724], [3.074, 3.555, -4.726], [4.614, 6.215, -2.832], [0.0, 8.879, -2.832], [4.614, 0.888, -2.832], [0.0, 3.552, -2.832], [1.538, 6.215, -2.832], [3.076, 8.879, -2.832], [1.538, 0.888, -2.832], [3.076, 3.552, -2.832], [6.152, 5.327, -2.209], [1.538, 7.991, -2.209], [0.0, 0.0, -2.209], [1.538, 2.664, -2.209], [3.076, 5.327, -2.209], [4.614, 7.991, -2.209], [3.076, 10.655, -2.209], [4.614, 2.664, -2.209], [6.152, 5.327, -0.315], [1.538, 7.991, -0.315], [0.0, 0.0, -0.315], [1.538, 2.664, -0.315], [3.076, 5.327, -0.315], [4.614, 7.991, -0.315], [3.076, 10.655, -0.315], [4.614, 2.664, -0.315], [4.614, 6.215, 0.315], [0.0, 8.879, 0.315], [4.614, 0.888, 0.315], [0.0, 3.552, 0.315], [1.538, 6.215, 0.315], [3.076, 8.879, 0.315], [1.538, 0.888, 0.315], [3.076, 3.552, 0.315], [4.614, 6.215, 2.203], [0.0, 8.879, 2.203], [4.614, 0.888, 2.203], [0.0, 3.552, 2.203], [1.538, 6.215, 2.203], [3.076, 8.879, 2.203], [1.538, 0.888, 2.203], [3.076, 3.552, 2.203], [3.076, 7.103, 2.826], [4.614, 9.767, 2.826], [3.076, 1.776, 2.826], [4.614, 4.44, 2.826], [0.0, 7.103, 2.826], [1.538, 9.767, 2.826], [0.0, 1.776, 2.826], [1.538, 4.44, 2.826], [3.072, 7.104, 4.711], [4.605, 9.769, 4.713], [3.073, 1.786, 4.727], [4.612, 4.424, 4.725], [0.005, 7.101, 4.705], [1.54, 9.77, 4.706], [0.007, 1.772, 4.727], [1.542, 4.439, 4.74], [4.614, 6.204, 5.31], [0.003, 8.881, 5.311], [4.606, 0.895, 5.347], [0.005, 3.543, 5.38], [1.541, 6.222, 5.372], [3.062, 8.878, 5.349], [1.552, 0.883, 5.365], [3.073, 3.554, 5.417], [4.615, 6.21, 7.166], [6.148, 8.887, 7.172], [4.603, 0.89, 7.224], [3.055, 8.868, 7.238], [0.01, 3.539, 7.276], [1.557, 0.858, 7.261], [1.538, 6.238, 7.27], [3.069, 3.561, 7.348], [4.613, 7.988, 7.731], [6.143, -0.008, 7.79], [-0.002, 5.332, 7.844], [4.621, 2.669, 7.924], [3.089, 5.374, 7.913], [3.1, 10.618, 7.909], [1.533, 2.621, 7.946], [1.504, 8.015, 7.906], [4.86, 7.812, 9.557], [5.904, 0.186, 9.639], [5.928, 5.577, 9.695], [3.408, 5.767, 9.76], [1.285, 2.24, 9.806], [4.848, 2.501, 9.811], [1.077, 8.092, 9.791], [3.486, 10.403, 9.795], [3.108, 1.623, 11.18], [0.249, 3.804, 11.178], [1.317, 10.059, 11.19], [1.516, 6.258, 11.243], [3.49, 8.298, 11.348], [3.618, 4.349, 11.634], [5.127, 9.921, 12.428], [5.0, 6.343, 12.477], [4.877, 2.59, 12.836], [1.912, 8.109, 13.243], [1.93, 0.935, 13.343], [1.843, 4.518, 13.335], [4.296, 8.106, 14.327], [0.5, 6.392, 14.366], [4.332, 0.788, 14.432], [4.313, 4.564, 14.428], [0.536, 2.692, 14.476], [0.502, 9.775, 14.428], [2.863, 6.341, 15.454], [2.836, 9.777, 15.5], [2.936, 2.71, 15.503], [5.983, 4.578, 16.252], [5.902, 8.058, 16.249], [6.006, 0.897, 16.302], [3.562, 4.618, 17.309], [3.57, 8.035, 17.361], [3.582, 0.892, 17.304], [1.218, 6.369, 17.378], [1.23, 9.737, 17.407], [1.237, 2.759, 17.34], [5.016, 6.327, 18.493], [5.002, 9.774, 18.489], [4.952, 2.755, 18.328], [1.872, 4.539, 19.153], [1.965, 8.056, 19.301], [1.906, 0.928, 19.139]]}, "structure_relaxed_in_r2scan": {"lattice_angstrom": [[6.152, 0.0, 0.0], [0.0, 10.655, 0.0], [0.353, -0.961, 35.852]], "species": ["Pd", "Pd", "Pd", "Pd", "Pd", "Pd", "Ge", "Ge", "Ge", "Ge", "Ge", "Ge", "Pd", "Pd", "Pd", "Pd", "Pd", "Pd", "Pd", "Pd", "Si", "Si", "Si", "Si", "Si", "Si", "Si", "Si", "C", "C", "C", "C", "C", "C", "C", "C", "Si", "Si", "Si", "Si", "Si", "Si", "Si", "Si", "C", "C", "C", "C", "C", "C", "C", "C", "Si", "Si", "Si", "Si", "Si", "Si", "Si", "Si", "C", "C", "C", "C", "C", "C", "C", "C", "Si", "Si", "Si", "Si", "Si", "Si", "Si", "Si", "C", "C", "C", "C", "C", "C", "C", "C", "Si", "Si", "Si", "Si", "Si", "Si", "Si", "Si", "C", "C", "C", "C", "C", "C", "C", "C", "Si", "Si", "Si", "Si", "Si", "Si", "Si", "Si", "C", "C", "C", "C", "C", "C", "C", "C", "Si", "Si", "Si", "Si", "Si", "Si", "Si", "Si", "C", "C", "C", "C", "C", "C", "C", "C", "Si", "Si", "Si", "Si", "Si", "Si", "Si", "Si", "C", "C", "C", "C", "C", "C", "C", "C", "Si", "Si", "Si", "Si", "Si", "Si", "Si", "Si", "Pd", "Pd", "Pd", "Pd", "Pd", "Pd", "Ge", "Ge", "Ge", "Ge", "Ge", "Ge", "Pd", "Pd", "Pd", "Pd", "Pd", "Pd", "Ge", "Ge", "Ge", "Ge", "Ge", "Ge", "Pd", "Pd", "Pd", "Pd", "Pd", "Pd", "Ge", "Ge", "Ge", "Ge", "Ge", "Ge"], "cartesian_positions_angstrom": [[3.871, 5.483, -15.675], [3.918, 1.949, -15.678], [0.069, 3.702, -15.665], [0.163, 0.23, -15.499], [3.928, 9.055, -15.44], [0.148, 7.23, -15.466], [2.415, 3.67, -14.594], [2.575, 0.291, -14.388], [2.483, 7.196, -14.38], [5.464, 5.303, -13.76], [5.427, 2.109, -13.692], [0.026, 9.12, -13.553], [4.491, 7.617, -12.795], [3.206, 5.213, -12.8], [0.829, 3.697, -12.627], [4.38, 10.559, -12.628], [0.907, 0.688, -12.597], [3.302, 2.395, -12.517], [2.25, 8.965, -12.481], [0.836, 6.634, -12.457], [1.583, 2.668, -10.461], [3.107, 10.66, -10.443], [4.635, 7.98, -10.452], [0.068, 5.386, -10.414], [4.524, 2.671, -10.41], [6.143, 0.038, -10.414], [3.098, 5.337, -10.406], [1.523, 7.999, -10.38], [6.132, 3.559, -9.875], [1.568, 0.902, -9.77], [6.144, 8.907, -9.787], [4.65, 6.216, -9.774], [3.098, 8.881, -9.779], [4.618, 0.916, -9.738], [1.587, 6.233, -9.709], [3.051, 3.59, -9.71], [6.147, 3.561, -7.913], [1.552, 0.901, -7.879], [-0.001, 8.898, -7.89], [4.631, 6.223, -7.88], [3.084, 8.889, -7.877], [4.616, 0.905, -7.863], [3.068, 3.568, -7.848], [1.555, 6.23, -7.842], [0.01, 1.792, -7.262], [1.542, 9.778, -7.256], [4.621, 4.449, -7.253], [1.523, 4.449, -7.243], [0.009, 7.123, -7.248], [4.616, 9.782, -7.247], [3.096, 7.116, -7.241], [3.08, 1.79, -7.234], [3.085, 7.11, -5.35], [4.616, 9.774, -5.354], [3.077, 1.782, -5.349], [4.619, 4.445, -5.355], [0.003, 7.114, -5.355], [1.539, 9.773, -5.358], [0.005, 1.786, -5.359], [1.531, 4.444, -5.35], [4.62, 6.219, -4.719], [0.002, 8.885, -4.72], [4.618, 0.894, -4.722], [-0.001, 3.555, -4.716], [1.541, 6.221, -4.722], [3.078, 8.885, -4.72], [1.539, 0.892, -4.721], [3.076, 3.559, -4.721], [4.614, 6.215, -2.832], [0.0, 8.879, -2.832], [4.614, 0.888, -2.832], [0.0, 3.552, -2.832], [1.538, 6.215, -2.832], [3.076, 8.879, -2.832], [1.538, 0.888, -2.832], [3.076, 3.552, -2.832], [6.152, 5.327, -2.209], [1.538, 7.991, -2.209], [0.0, 0.0, -2.209], [1.538, 2.664, -2.209], [3.076, 5.327, -2.209], [4.614, 7.991, -2.209], [3.076, 10.655, -2.209], [4.614, 2.664, -2.209], [6.152, 5.327, -0.315], [1.538, 7.991, -0.315], [0.0, 0.0, -0.315], [1.538, 2.664, -0.315], [3.076, 5.327, -0.315], [4.614, 7.991, -0.315], [3.076, 10.655, -0.315], [4.614, 2.664, -0.315], [4.614, 6.215, 0.315], [0.0, 8.879, 0.315], [4.614, 0.888, 0.315], [0.0, 3.552, 0.315], [1.538, 6.215, 0.315], [3.076, 8.879, 0.315], [1.538, 0.888, 0.315], [3.076, 3.552, 0.315], [4.614, 6.215, 2.203], [0.0, 8.879, 2.203], [4.614, 0.888, 2.203], [0.0, 3.552, 2.203], [1.538, 6.215, 2.203], [3.076, 8.879, 2.203], [1.538, 0.888, 2.203], [3.076, 3.552, 2.203], [3.076, 7.103, 2.826], [4.614, 9.767, 2.826], [3.076, 1.776, 2.826], [4.614, 4.44, 2.826], [0.0, 7.103, 2.826], [1.538, 9.767, 2.826], [0.0, 1.776, 2.826], [1.538, 4.44, 2.826], [3.074, 7.097, 4.714], [4.608, 9.762, 4.711], [3.08, 1.783, 4.726], [4.616, 4.418, 4.73], [0.008, 7.092, 4.706], [1.544, 9.764, 4.702], [0.014, 1.767, 4.726], [1.547, 4.432, 4.744], [4.618, 6.197, 5.314], [0.007, 8.871, 5.302], [4.613, 0.888, 5.34], [0.01, 3.534, 5.381], [1.543, 6.213, 5.374], [3.066, 8.871, 5.346], [1.562, 0.876, 5.355], [3.079, 3.547, 5.422], [4.62, 6.196, 7.171], [6.151, 8.873, 7.162], [4.623, 0.87, 7.214], [3.061, 8.858, 7.235], [0.02, 3.523, 7.283], [1.578, 0.843, 7.248], [1.542, 6.223, 7.278], [3.084, 3.544, 7.365], [4.613, 7.973, 7.731], [6.168, -0.027, 7.762], [0.002, 5.313, 7.854], [4.638, 2.642, 7.928], [3.096, 5.364, 7.922], [3.124, 10.603, 7.911], [1.546, 2.597, 7.945], [1.507, 8.005, 7.896], [4.857, 7.849, 9.569], [5.956, 0.12, 9.615], [5.925, 5.516, 9.715], [3.395, 5.791, 9.77], [1.29, 2.2, 9.798], [4.866, 2.426, 9.81], [1.063, 8.101, 9.77], [3.535, 10.393, 9.801], [3.112, 1.614, 11.204], [0.231, 3.733, 11.16], [1.363, 10.033, 11.188], [1.491, 6.266, 11.215], [3.52, 8.285, 11.401], [3.628, 4.398, 11.632], [5.115, 9.973, 12.459], [5.019, 6.385, 12.488], [4.776, 2.649, 12.894], [1.898, 8.159, 13.277], [1.847, 1.012, 13.33], [1.818, 4.564, 13.287], [4.268, 8.158, 14.327], [0.483, 6.421, 14.391], [4.265, 0.823, 14.44], [4.265, 4.666, 14.436], [0.488, 2.785, 14.456], [0.476, 9.836, 14.436], [2.821, 6.408, 15.511], [2.795, 9.799, 15.528], [2.902, 2.765, 15.492], [5.948, 4.633, 16.25], [5.878, 8.09, 16.27], [5.95, 0.943, 16.291], [3.535, 4.627, 17.319], [3.527, 8.073, 17.383], [3.555, 0.92, 17.326], [1.182, 6.386, 17.437], [1.184, 9.795, 17.44], [1.192, 2.786, 17.322], [4.97, 6.359, 18.521], [4.972, 9.809, 18.508], [4.918, 2.778, 18.335], [1.857, 4.54, 19.176], [1.936, 8.09, 19.336], [1.866, 0.983, 19.134]]}}, {"contact_face": "(001)", "contact_strains_percent": [6.5, -0.1], "area_angstrom2": 65.5, "formula": "C64Ge24Pd33Si72", "electron_barrier_eV": 0.85, "hole_barrier_eV": 2.29, "interface_energy_J_per_m2": 1.47, "rough_electron_barrier_at_the_opposite_face_eV": 1.69, "k_mesh": [4, 4, 1], "largest_force_eV_per_angstrom": 0.097, "relaxation_settled": true, "thickest_mixed_layer_angstrom": 0.0, "contact_atoms": 57, "contact_atoms_over_3.6_angstrom_from_the_semiconductors": 39, "structure_from_the_learned_potential": {"lattice_angstrom": [[6.152, 0.0, 0.0], [0.0, 10.655, 0.0], [-2.366, -4.396, 36.54]], "species": ["Pd", "Pd", "Pd", "Ge", "Ge", "Ge", "Pd", "Pd", "Pd", "Pd", "Pd", "Ge", "Pd", "Ge", "Ge", "Pd", "Pd", "Si", "Si", "Si", "Si", "Si", "Si", "Si", "Si", "C", "C", "C", "C", "C", "C", "C", "C", "Si", "Si", "Si", "Si", "Si", "Si", "Si", "Si", "C", "C", "C", "C", "C", "C", "C", "C", "Si", "Si", "Si", "Si", "Si", "Si", "Si", "Si", "C", "C", "C", "C", "C", "C", "C", "C", "Si", "Si", "Si", "Si", "Si", "Si", "Si", "Si", "C", "C", "C", "C", "C", "C", "C", "C", "Si", "Si", "Si", "Si", "Si", "Si", "Si", "Si", "C", "C", "C", "C", "C", "C", "C", "C", "Si", "Si", "Si", "Si", "Si", "Si", "Si", "Si", "C", "C", "C", "C", "C", "C", "C", "C", "Si", "Si", "Si", "Si", "Si", "Si", "Si", "Si", "C", "C", "C", "C", "C", "C", "C", "C", "Si", "Si", "Si", "Si", "Si", "Si", "Si", "Si", "C", "C", "C", "C", "C", "C", "C", "C", "Si", "Si", "Si", "Si", "Si", "Si", "Si", "Si", "Pd", "Pd", "Pd", "Pd", "Pd", "Pd", "Pd", "Ge", "Ge", "Ge", "Ge", "Ge", "Ge", "Pd", "Pd", "Pd", "Pd", "Pd", "Pd", "Ge", "Ge", "Ge", "Ge", "Ge", "Ge", "Pd", "Pd", "Pd", "Pd", "Pd", "Pd", "Ge", "Ge", "Ge", "Ge", "Ge", "Ge", "Pd", "Pd", "Pd"], "cartesian_positions_angstrom": [[2.15, 3.33, -15.417], [2.11, 10.385, -15.264], [2.181, 6.801, -15.378], [0.406, 1.588, -14.75], [0.401, 8.564, -14.826], [0.434, 5.027, -14.588], [4.166, 4.984, -14.297], [4.125, 1.541, -14.395], [4.175, 8.61, -14.294], [-0.213, 10.504, -12.909], [1.785, 1.929, -12.724], [3.392, 10.499, -12.766], [1.751, 8.563, -12.753], [3.362, 6.784, -12.772], [3.888, 3.199, -12.651], [1.897, 4.838, -12.558], [5.787, 6.731, -12.546], [0.002, 10.652, -10.506], [1.562, 2.652, -10.439], [1.54, 8.023, -10.41], [4.596, 2.721, -10.373], [0.04, 5.387, -10.465], [3.103, 10.657, -10.374], [4.671, 7.908, -10.416], [3.005, 5.309, -10.329], [4.634, 0.923, -9.805], [0.022, 3.576, -9.836], [6.15, 8.888, -9.779], [3.129, 8.863, -9.801], [1.541, 0.86, -9.787], [4.594, 6.164, -9.744], [1.527, 6.268, -9.712], [3.056, 3.542, -9.694], [4.625, 0.896, -7.89], [0.001, 8.885, -7.885], [0.007, 3.568, -7.902], [1.541, 0.88, -7.887], [3.098, 8.87, -7.885], [1.531, 6.234, -7.841], [4.614, 6.204, -7.852], [3.073, 3.547, -7.833], [0.01, 1.786, -7.273], [4.622, 9.777, -7.259], [1.55, 9.757, -7.264], [3.079, 1.762, -7.252], [4.62, 4.433, -7.242], [-0.01, 7.116, -7.245], [1.534, 4.448, -7.246], [3.082, 7.106, -7.241], [3.078, 7.109, -5.347], [4.618, 9.77, -5.358], [3.082, 1.768, -5.355], [4.621, 4.439, -5.349], [-0.003, 7.108, -5.352], [1.541, 9.762, -5.358], [0.009, 1.776, -5.364], [1.537, 4.44, -5.352], [4.614, 6.216, -4.719], [0.001, 8.882, -4.725], [4.624, 0.888, -4.726], [0.004, 3.546, -4.722], [1.538, 6.216, -4.723], [3.081, 8.886, -4.723], [1.544, 0.884, -4.73], [3.079, 3.547, -4.726], [4.614, 6.215, -2.832], [0.0, 8.879, -2.832], [4.614, 0.888, -2.832], [0.0, 3.552, -2.832], [1.538, 6.215, -2.832], [3.076, 8.879, -2.832], [1.538, 0.888, -2.832], [3.076, 3.552, -2.832], [6.152, 5.327, -2.209], [1.538, 7.991, -2.209], [0.0, 0.0, -2.209], [1.538, 2.664, -2.209], [3.076, 5.327, -2.209], [4.614, 7.991, -2.209], [3.076, 10.655, -2.209], [4.614, 2.664, -2.209], [6.152, 5.327, -0.315], [1.538, 7.991, -0.315], [0.0, 0.0, -0.315], [1.538, 2.664, -0.315], [3.076, 5.327, -0.315], [4.614, 7.991, -0.315], [3.076, 10.655, -0.315], [4.614, 2.664, -0.315], [4.614, 6.215, 0.315], [0.0, 8.879, 0.315], [4.614, 0.888, 0.315], [0.0, 3.552, 0.315], [1.538, 6.215, 0.315], [3.076, 8.879, 0.315], [1.538, 0.888, 0.315], [3.076, 3.552, 0.315], [4.614, 6.215, 2.203], [0.0, 8.879, 2.203], [4.614, 0.888, 2.203], [0.0, 3.552, 2.203], [1.538, 6.215, 2.203], [3.076, 8.879, 2.203], [1.538, 0.888, 2.203], [3.076, 3.552, 2.203], [3.076, 7.103, 2.826], [4.614, 9.767, 2.826], [3.076, 1.776, 2.826], [4.614, 4.44, 2.826], [0.0, 7.103, 2.826], [1.538, 9.767, 2.826], [0.0, 1.776, 2.826], [1.538, 4.44, 2.826], [3.079, 7.101, 4.704], [4.617, 9.76, 4.706], [3.075, 1.781, 4.724], [4.616, 4.437, 4.733], [-0.001, 7.095, 4.706], [1.536, 9.782, 4.716], [0.004, 1.78, 4.725], [1.544, 4.427, 4.728], [4.61, 6.218, 5.354], [0.006, 8.869, 5.334], [4.615, 0.883, 5.334], [0.001, 3.548, 5.393], [1.544, 6.209, 5.325], [3.069, 8.881, 5.327], [1.539, 0.907, 5.387], [3.084, 3.544, 5.397], [1.551, 6.197, 7.191], [3.065, 8.881, 7.194], [4.617, 0.87, 7.208], [0.005, 8.856, 7.206], [4.606, 6.224, 7.242], [1.534, 0.918, 7.295], [6.146, 3.558, 7.303], [3.085, 3.541, 7.306], [0.008, 10.626, 7.816], [3.07, -0.002, 7.821], [6.143, 5.362, 7.844], [4.596, 8.002, 7.828], [1.55, 7.964, 7.827], [3.097, 5.33, 7.876], [4.622, 2.616, 7.933], [1.532, 2.703, 7.99], [5.91, 10.39, 9.649], [3.317, 10.523, 9.67], [4.517, 8.367, 9.669], [0.297, 5.547, 9.691], [1.602, 7.71, 9.686], [2.714, 5.352, 9.75], [4.662, 2.293, 9.821], [1.579, 3.088, 9.907], [1.645, 9.616, 11.089], [5.864, 3.852, 11.186], [2.86, 1.601, 11.216], [5.999, 7.503, 11.259], [3.237, 7.175, 11.315], [6.075, 1.092, 11.511], [3.055, 4.264, 11.942], [5.083, 9.557, 12.664], [4.941, 5.774, 12.711], [4.783, 2.532, 13.015], [1.181, 7.76, 13.463], [1.071, 4.25, 13.572], [1.25, 0.628, 13.604], [2.994, 9.428, 14.165], [2.96, 6.068, 14.275], [2.791, 2.49, 14.367], [6.082, 6.016, 15.052], [6.107, 9.5, 15.047], [6.087, 2.478, 15.15], [4.192, 4.265, 15.758], [4.213, 7.768, 15.697], [4.198, 0.626, 15.641], [1.881, 5.989, 16.664], [1.891, 9.517, 16.616], [1.856, 2.448, 16.748], [6.1, 4.267, 17.452], [6.098, 7.751, 17.392], [6.093, 0.633, 17.376], [2.995, 4.22, 18.119], [3.015, 7.781, 18.052], [3.014, 0.628, 18.015], [4.966, 6.017, 18.83], [4.953, 9.537, 18.759], [4.961, 2.418, 18.765], [1.116, 4.233, 19.814], [1.088, 7.773, 19.726], [1.119, 0.655, 19.73], [3.063, 6.021, 20.36], [3.057, 9.585, 20.316], [3.071, 2.345, 20.351]]}, "structure_relaxed_in_r2scan": {"lattice_angstrom": [[6.152, 0.0, 0.0], [0.0, 10.655, 0.0], [-2.351, -4.449, 36.439]], "species": ["Pd", "Pd", "Pd", "Ge", "Ge", "Ge", "Pd", "Pd", "Pd", "Pd", "Pd", "Ge", "Pd", "Ge", "Ge", "Pd", "Pd", "Si", "Si", "Si", "Si", "Si", "Si", "Si", "Si", "C", "C", "C", "C", "C", "C", "C", "C", "Si", "Si", "Si", "Si", "Si", "Si", "Si", "Si", "C", "C", "C", "C", "C", "C", "C", "C", "Si", "Si", "Si", "Si", "Si", "Si", "Si", "Si", "C", "C", "C", "C", "C", "C", "C", "C", "Si", "Si", "Si", "Si", "Si", "Si", "Si", "Si", "C", "C", "C", "C", "C", "C", "C", "C", "Si", "Si", "Si", "Si", "Si", "Si", "Si", "Si", "C", "C", "C", "C", "C", "C", "C", "C", "Si", "Si", "Si", "Si", "Si", "Si", "Si", "Si", "C", "C", "C", "C", "C", "C", "C", "C", "Si", "Si", "Si", "Si", "Si", "Si", "Si", "Si", "C", "C", "C", "C", "C", "C", "C", "C", "Si", "Si", "Si", "Si", "Si", "Si", "Si", "Si", "C", "C", "C", "C", "C", "C", "C", "C", "Si", "Si", "Si", "Si", "Si", "Si", "Si", "Si", "Pd", "Pd", "Pd", "Pd", "Pd", "Pd", "Pd", "Ge", "Ge", "Ge", "Ge", "Ge", "Ge", "Pd", "Pd", "Pd", "Pd", "Pd", "Pd", "Ge", "Ge", "Ge", "Ge", "Ge", "Ge", "Pd", "Pd", "Pd", "Pd", "Pd", "Pd", "Ge", "Ge", "Ge", "Ge", "Ge", "Ge", "Pd", "Pd", "Pd"], "cartesian_positions_angstrom": [[2.109, 3.436, -15.393], [2.099, 10.458, -15.202], [2.188, 6.872, -15.321], [0.375, 1.685, -14.764], [0.39, 8.628, -14.795], [0.403, 5.114, -14.53], [4.123, 5.028, -14.244], [4.1, 1.652, -14.411], [4.18, 8.643, -14.236], [-0.264, 10.614, -12.952], [1.744, 1.948, -12.737], [3.363, 10.564, -12.8], [1.675, 8.669, -12.726], [3.317, 6.89, -12.684], [3.838, 3.222, -12.6], [1.891, 4.87, -12.533], [5.792, 6.689, -12.574], [0.013, 10.638, -10.536], [1.564, 2.639, -10.44], [1.549, 8.009, -10.415], [4.6, 2.719, -10.353], [0.06, 5.378, -10.484], [3.106, 10.636, -10.374], [4.648, 7.884, -10.408], [3.002, 5.303, -10.326], [4.64, 0.912, -9.822], [0.026, 3.571, -9.829], [6.137, 8.873, -9.798], [3.131, 8.858, -9.778], [1.545, 0.845, -9.789], [4.602, 6.138, -9.746], [1.533, 6.265, -9.697], [3.053, 3.539, -9.684], [4.628, 0.893, -7.903], [-0.005, 8.875, -7.896], [0.012, 3.559, -7.901], [1.542, 0.866, -7.898], [3.102, 8.867, -7.882], [1.532, 6.233, -7.841], [4.612, 6.185, -7.859], [3.068, 3.544, -7.831], [0.013, 1.778, -7.272], [4.625, 9.778, -7.256], [1.546, 9.748, -7.264], [3.079, 1.759, -7.251], [4.623, 4.42, -7.231], [-0.015, 7.107, -7.237], [1.533, 4.448, -7.232], [3.087, 7.101, -7.233], [3.082, 7.103, -5.347], [4.619, 9.771, -5.361], [3.079, 1.765, -5.358], [4.62, 4.431, -5.345], [-0.005, 7.106, -5.349], [1.541, 9.759, -5.364], [0.005, 1.775, -5.366], [1.534, 4.44, -5.346], [4.615, 6.209, -4.712], [0.002, 8.88, -4.719], [4.62, 0.888, -4.721], [0.003, 3.544, -4.713], [1.538, 6.217, -4.716], [3.081, 8.88, -4.72], [1.539, 0.881, -4.725], [3.075, 3.545, -4.719], [4.614, 6.215, -2.832], [0.0, 8.879, -2.832], [4.614, 0.888, -2.832], [0.0, 3.552, -2.832], [1.538, 6.215, -2.832], [3.076, 8.879, -2.832], [1.538, 0.888, -2.832], [3.076, 3.552, -2.832], [6.152, 5.327, -2.209], [1.538, 7.991, -2.209], [0.0, 0.0, -2.209], [1.538, 2.664, -2.209], [3.076, 5.327, -2.209], [4.614, 7.991, -2.209], [3.076, 10.655, -2.209], [4.614, 2.664, -2.209], [6.152, 5.327, -0.315], [1.538, 7.991, -0.315], [0.0, 0.0, -0.315], [1.538, 2.664, -0.315], [3.076, 5.327, -0.315], [4.614, 7.991, -0.315], [3.076, 10.655, -0.315], [4.614, 2.664, -0.315], [4.614, 6.215, 0.315], [0.0, 8.879, 0.315], [4.614, 0.888, 0.315], [0.0, 3.552, 0.315], [1.538, 6.215, 0.315], [3.076, 8.879, 0.315], [1.538, 0.888, 0.315], [3.076, 3.552, 0.315], [4.614, 6.215, 2.203], [0.0, 8.879, 2.203], [4.614, 0.888, 2.203], [0.0, 3.552, 2.203], [1.538, 6.215, 2.203], [3.076, 8.879, 2.203], [1.538, 0.888, 2.203], [3.076, 3.552, 2.203], [3.076, 7.103, 2.826], [4.614, 9.767, 2.826], [3.076, 1.776, 2.826], [4.614, 4.44, 2.826], [0.0, 7.103, 2.826], [1.538, 9.767, 2.826], [0.0, 1.776, 2.826], [1.538, 4.44, 2.826], [3.076, 7.098, 4.7], [4.613, 9.772, 4.709], [3.072, 1.775, 4.736], [4.608, 4.429, 4.742], [-0.008, 7.091, 4.701], [1.532, 9.776, 4.711], [0.002, 1.78, 4.737], [1.533, 4.425, 4.734], [4.605, 6.209, 5.346], [-0.001, 8.866, 5.316], [4.616, 0.893, 5.369], [-0.004, 3.543, 5.415], [1.538, 6.21, 5.317], [3.068, 8.881, 5.314], [1.535, 0.893, 5.389], [3.067, 3.539, 5.405], [1.537, 6.202, 7.177], [3.067, 8.878, 7.172], [4.618, 0.887, 7.261], [-0.004, 8.848, 7.176], [4.598, 6.206, 7.233], [1.536, 0.884, 7.3], [6.141, 3.554, 7.345], [3.057, 3.538, 7.323], [0.002, 10.595, 7.827], [3.086, -0.017, 7.848], [6.142, 5.367, 7.847], [4.588, 7.983, 7.789], [1.546, 7.974, 7.804], [3.066, 5.334, 7.874], [4.592, 2.653, 7.986], [1.524, 2.65, 8.03], [5.996, 10.223, 9.65], [3.298, 10.364, 9.686], [4.493, 8.272, 9.63], [0.326, 5.631, 9.686], [1.589, 7.823, 9.673], [2.691, 5.512, 9.726], [4.538, 2.681, 9.902], [1.516, 2.614, 9.984], [1.61, 9.654, 11.181], [6.091, 3.936, 11.217], [3.08, 1.339, 11.304], [5.999, 7.562, 11.252], [3.211, 7.23, 11.332], [6.022, 1.189, 11.241], [3.033, 4.058, 11.507], [5.061, 9.666, 12.644], [4.936, 5.744, 12.642], [4.894, 2.571, 12.945], [1.215, 7.788, 13.44], [1.186, 4.255, 13.549], [1.145, 0.653, 13.493], [2.984, 9.542, 14.124], [2.988, 6.06, 14.187], [2.875, 2.414, 14.248], [6.112, 6.068, 14.953], [6.14, 9.504, 14.968], [6.125, 2.479, 15.076], [4.2, 4.258, 15.672], [4.182, 7.806, 15.636], [4.216, 0.62, 15.638], [1.864, 6.009, 16.601], [1.916, 9.555, 16.587], [1.884, 2.481, 16.666], [6.092, 4.279, 17.368], [6.086, 7.771, 17.308], [6.119, 0.649, 17.306], [3.011, 4.244, 18.036], [3.023, 7.771, 17.988], [3.051, 0.697, 17.97], [4.966, 6.023, 18.766], [4.939, 9.555, 18.668], [4.965, 2.44, 18.716], [1.101, 4.278, 19.742], [1.064, 7.803, 19.629], [1.129, 0.677, 19.658], [3.054, 6.018, 20.3], [3.07, 9.636, 20.248], [3.076, 2.361, 20.32]]}}], "notes_on_the_results": {"notes": ["the search could add or remove atoms at the chemical potentials given, as if from a reservoir, and the interface energy includes what that gained; had the two crystals been their only source, with pure elements left over, the same cells would give 2.31 J/m², or less if those elements reacted in turn"]}, "run_times": ["structure search with the learned potential PET-MAD, 2 runs (192 to 193 atoms): 673 to 1,274 s each on 16 vCPUs (AMD EPYC, Intel Xeon).", "r²SCAN relaxation in our DFT code, 2 runs (192 to 193 atoms): 241 to 249 s each on 16 vCPUs (Intel Xeon).", "r²SCAN single point in our DFT code (192 atoms): 1,286 s on 16 vCPUs (Intel Xeon).", "r²SCAN single point in our DFT code (193 atoms): 389 s on 16 vCPUs (AMD EPYC)."]}